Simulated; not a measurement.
{"formula": "CaY", "space_group": "R-3m", "property": "relaxed structure and formation energy", "method": {"name": "r²SCAN", "program": "dft", "known_error": "On alloys and other crystals with few anions or none in our tests, it missed measured formation enthalpies by 0.05 eV per atom and volumes by 1.5% on average. Its competing phases and elements may have used any of our builds. Put on one zero, their energies agreed within 0.13 meV per atom in nine of ten, but about one magnetic run in fifty ended in another state."}, "notes": ["A learned potential took the relaxation's first steps, and DFT finished it. No distortion of lower symmetry was looked for, except any that an order of spins or orbitals brings, so the crystal may be unstable against one.", "The hull is built from a list of measured and predicted phases of these elements, in the same method. Most of those were relaxed by a learned potential and then loosely by DFT, which in a few left the potential's cell as it was.", "In our tests the cohesive energies of 22 transition metals missed by 0.4 eV per atom on average, and a compound carries its elements' errors in proportion.", "The states at the Fermi level are averaged over about 0.1 eV.", "The formation energy is relative to fcc Ca and hcp Y (ferromagnetic in r²SCAN, unlike the real metal; the moments lower that metal by about 40 meV per Y atom).", "r²SCAN can give a metal moments that are too large, or that the real one lacks, and can choose the wrong order."], "caution": "Some of these results are doubtful; see the notes after them.", "values": {"formation_energy_eV_per_atom": 0.045, "energy_above_hull_meV_per_atom": 45, "cohesive_energy_eV_per_atom": 3.06, "band_gap_eV": 0.0, "states_at_fermi_level_per_eV_per_atom": 0.85, "unenhanced_sommerfeld_coefficient_mJ_per_K2_per_mol_of_atoms": 2.0, "density_g_per_cm3": 2.86, "volume_Å3_per_atom": 37.42, "magnetic_order": "ferromagnetic", "kind_of_order_is_decided_in_this_method": false, "net_moment_μB_per_formula_unit": 0.64, "dimensions_of_bonding": 3, "is_polar": false, "nearest_neighbours_Å": {"Y–Y": 3.55, "Ca–Ca": 3.74}, "neighbours": {"Ca": "9 Ca (6 at 3.74 and 3 at 3.97 Å) and 3 Y at 3.78 Å [cuboctahedron]", "Y": "9 Y (3 at 3.55 and 6 at 3.74 Å) and 3 Ca at 3.78 Å [anticuboctahedron]"}, "lowest_mixture_of_other_formulas": [{"formula": "Ca", "share_of_atoms": 0.5}, {"formula": "Y", "share_of_atoms": 0.5}], "energy_above_that_mixture_meV_per_atom": 45}, "structure": {"cell": {"a": 3.743, "c": 37.012}, "sites": [["Ca", "6c", 0, 0, 0.2116], ["Y", "6c", 0, 0, 0.3713]], "relaxed_in": "r²SCAN", "before_relaxation": {"source": "a calculated one from the Alexandria database", "space_group": "R-3m", "cell": {"a": 3.718, "c": 36.668}, "sites": [["Ca", "6c", 0, 0, 0.2116], ["Y", "6c", 0, 0, 0.3709]]}}, "notes_on_the_results": {"notes": ["Another state ties with parallel spins, which are shown by convention.", "Learned potentials relaxed some other structures of this formula and put them higher, and DFT didn't calculate them. The nearest is in space group Cmmm, and is estimated to lie about 100 meV per atom higher.", "The relaxed crystal is itself among the listed phases, one from Alexandria.", "The magnetic order is undecided, since the lowest states are too close to rank with confidence."]}, "run_times": {"relaxation_and_ground_state": ["The learned potential PET-MAD, first guess at the structure, which DFT may not use (4 atoms): 12 s on 4 vCPUs (AMD EPYC).", "r²SCAN single point, 7 runs: from 10 s (4 atoms, 432 k-points, light settings) to 29 s (4 atoms, 432 k-points, spin-polarised, light settings) on 4 vCPUs (AMD EPYC), summing to 2.2 min.", "r²SCAN single point, 5 runs (spin-polarised, light settings): from 13 s (8 atoms, 196 k-points) to 28 s (16 atoms, 108 k-points) on 16 vCPUs (AMD EPYC), summing to 92 s.", "r²SCAN relaxation (4 atoms, 256 k-points, spin-polarised, 5 steps): 31 s on 4 vCPUs (AMD EPYC).", "r²SCAN relaxation, 3 runs (spin-polarised): from 14 s (8 atoms, 169 k-points, 5 steps) to 41 s (8 atoms, 784 k-points, 3 steps) on 16 vCPUs (AMD EPYC), summing to 91 s.", "r²SCAN single point with band energies (4 atoms, 1,568 k-points, bands at 160 k-points, spin-polarised): 20 s on 16 vCPUs (AMD EPYC).", "Together these used 66 vCPU-minutes."]}}